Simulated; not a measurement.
{"formula": "Sr3Re2O9", "space_group": "R-3m", "property": "electric field gradients and quadrupole couplings", "method": {"name": "r²SCAN", "program": "dft", "known_error": "In our tests on 74 crystals, 83 quadrupole couplings of various elements lay typically 10% from the measured ones, and within 25% four times in five, though small ones can be far off."}, "notes": ["The gradients are for atoms at rest. Vzz is the tensor's principal value of largest size. A coupling is the size of eQVzz/h, for the isotope's tabulated quadrupole moment Q (Stone, IAEA, INDC(NDS)-0833, 2021). A site's number counts its element's sites in the structure's order. The gradients are calculated with harder PAW data than usual, which can change the gradients at elements other than Re by about a tenth.", "Spin–orbit coupling is left out, which can move the gradients at and beside Re. In our tests it moved some heavy elements' by next to nothing, and Bi's in Bi₂Se₃ by over half."], "structure": {"cell": {"a": 5.522, "c": 20.062}, "sites": [["Sr", "3a", 0, 0, 0], ["Sr", "6c", 0, 0, 0.2084], ["Re", "6c", 0, 0, 0.3936], ["O", "9e", 0.5, 0, 0], ["O", "18h", 0.1643, 0.8357, 0.5598]], "relaxed_in": "r²SCAN", "starting_structure": "a calculated one, made by putting other elements into a structure from the Materials Project or the Crystallography Open Database and relaxing it with the learned potential PET-OMat"}, "values": {"sites": {"Sr1": {"Vzz_1e21_V_per_m2": -3.88, "asymmetry": 0.0, "isotope": "87Sr", "quadrupole_coupling_size_MHz": 28.6, "highest_NQR_line_MHz": 4.77}, "Sr2": {"Vzz_1e21_V_per_m2": -0.42, "asymmetry": 0.0, "isotope": "87Sr", "quadrupole_coupling_size_MHz": 3.09, "highest_NQR_line_MHz": 0.515}, "Re": {"Vzz_1e21_V_per_m2": 2.16, "asymmetry": 0.0, "Vzz_axis": "along c", "isotope": "187Re", "quadrupole_coupling_size_MHz": 101, "highest_NQR_line_MHz": 30.4}, "O1": {"Vzz_1e21_V_per_m2": 5.28, "asymmetry": 0.02, "isotope": "17O", "quadrupole_coupling_size_MHz": 3.27, "highest_NQR_line_MHz": 0.981}, "O2": {"Vzz_1e21_V_per_m2": 1.93, "asymmetry": 0.78, "isotope": "17O", "quadrupole_coupling_size_MHz": 1.2, "highest_NQR_line_MHz": 0.328}}}, "ground_state": {"method": "r²SCAN", "program": "dft", "energy_above_hull_meV_per_atom": 7, "magnetic_order": "none"}, "notes_on_the_results": {"notes": ["By Löwdin's projections, Re's d orbitals hold 4.72 electrons, and dxy + dx²−y² − (dxz + dyz)/2 − dz² is −0.05, with z along the axis of Vzz. These counts move charge from anions to cations, so they compare only between sites with like neighbours, and to about 0.03 electron. A positive imbalance makes Vzz more positive, but uneven p orbitals, which aren't counted, often outweigh it.", "At Sr1, Sr2, O1 and O2, a coarser mesh of k-points may change the gradient by up to a quarter, or by 0.04 × 10²¹ V/m² where it is small."]}, "run_times": {"this_property": ["r²SCAN single point with electric field gradients, 2 runs (14 atoms, 800 eV cutoff): 17 s (675 k-points) and 24 s (1,372 k-points) on 16 vCPUs (Intel Xeon).", "r²SCAN single point (14 atoms, 675 k-points): 11 s on 16 vCPUs (Intel Xeon).", "Together these used 14 vCPU-minutes."]}}